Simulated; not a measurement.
{"formula": "ZrRh2Al5", "space_group": "I4/mmm", "property": "orbital make-up of the electronic states", "method": {"name": "r²SCAN, with Löwdin's projections of the states", "program": "our DFT code", "known_error": "In our tests on 61 crystals, our DFT code and VASP agreed within 0.05 eV on a centre and 1 point on a share nine times in ten, but another choice of orbitals often changes a share by 10 to 60% of itself, and typically moves a centre by 0.1 eV, or by 0.3 for an early metal's d and 0.7 for a metal's p."}, "notes": ["Our DFT code projects the states on free atoms' orbitals, made orthogonal by Löwdin's method, and our own script averages over energy, so counts and shares are approximate.", "A shell's centre is the mean energy of the middle 80% of its filled states, over all its element's atoms, and its marks are the means around their 10% and 90% points. Its count includes its share of the bonds, so a formally empty shell has one too.", "Energies are from the Fermi level, and states are counted down to −12 eV, or −17 for Zr 4d and Al 3p. A shell may have gaps between its marks, so its centre is a mean and needn't be a level. Weight in a distant band can pull a mark far out, and the centre too.", "Densities of states are of both spins, and are converged to about 5%, except beside narrow peaks and in dips. Those at the Fermi level are averaged over about 0.1 eV, so beside a steep edge they take in its tail.", "The rest of the states lies in shells that aren't named, such as most elements' outer s, or in no orbital, as between the atoms. Most metals' empty p shells aren't projected on, so their neighbours' counts and shares take in part of that weight."], "structure": {"cell": {"a": 4.076, "c": 14.901}, "sites": [["Zr", "2a", 0, 0, 0], ["Rh", "4e", 0, 0, 0.2386], ["Al", "2b", 0, 0, 0.5], ["Al", "8g", 0, 0.5, 0.145]], "relaxed_in": "r²SCAN", "starting_structure": "a calculated one from the Alexandria database"}, "values": {"filled_shells": {"Zr 4d": {"electrons_per_atom": 3.5, "centre_eV": -2.08, "lower_mark_eV": -5.3, "upper_mark_eV": -0.4}, "Rh 4d": {"electrons_per_atom": 8.5, "centre_eV": -3.2, "lower_mark_eV": -5.5, "upper_mark_eV": -1.4}, "Al 3p": {"electrons_per_atom": 2.1, "centre_eV": -3.75, "lower_mark_eV": -7.5, "upper_mark_eV": -0.9}}, "states_at_the_fermi_level_per_eV_per_atom": 0.51, "mean_states_per_eV_per_atom_in_ranges_from_the_fermi_level": {"−1.5 to 0 eV": 0.47, "−0.3 to 0 eV": 0.37, "0 to 0.3 eV": 0.43, "0 to 1.5 eV": 0.28}, "shares_at_the_fermi_level_percent": {"Rh 4d": 35, "Zr 4d": 31, "Al 3p": 27, "the rest": 7}, "states_at_the_fermi_level_per_eV_per_atom_of_its_element": {"Zr 4d": 1.27, "Rh 4d": 0.7, "Al 3p": 0.22}}, "ground_state": {"method": "r²SCAN", "program": "our DFT code", "energy_above_hull_meV_per_atom": 78, "magnetic_order": "none"}, "notes_on_the_results": {"notes": ["Within 1.5 eV of the Fermi level the density of states, per eV and atom and averaged over about 0.1 eV, is highest (0.61) at −1.25 eV. Within 1.5 eV of the Fermi level it is lowest (0.11) at +0.60 eV."]}, "run_times": {"this_property": ["Our DFT code, r²SCAN single point with density of states (8 atoms, 9×9×9 k-mesh, 17×17×17 k-mesh for the density of states): 16 s on 16 vCPUs (AMD EPYC)."]}}